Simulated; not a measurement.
{"material": "amorphous La₅₄Hf₄₆ oxynitride with 33% N", "family": "amorphous high-κ oxides", "design": {"base": "La", "second": "Hf", "second_percent": 46, "third": null, "third_percent": 0, "fourth": null, "fourth_percent": 0, "nitrogen": 33}, "nominal_atomic_percent": {"Hf": 18.51, "La": 21.73, "N": 19.72, "O": 40.04}, "method": "One cell of this glass, which learned potentials quenched from the melt and DFT then relaxed. One cell's values scatter about the glass's. Springs kept the hot anions from pairing. So fast a quench leaves more disorder than a real glass has, and the composition may really crystallise or unmix. VASP then calculated the cells in r²SCAN+rVV10 at one k-point, without spin. A learned potential proposes how the ions follow a strain or a field, and directions in which it slides are pinned. That can leave one cell's modulus a fifth too high. The moduli are Voigt's averages, an upper bound. Neighbours are counted within 1.32 times the cation's usual distance to its three nearest anions, and their means are over the cations. The mean bond length averages each kind of bond's median. The formation energy is from the elements' crystals and molecules, with no correction. The electrons' responses are plain r²SCAN's. The spectrum is of independent electrons on a finer mesh, with the empty bands raised by HSE06's shift. Tauc's line is fitted where α is 30,000 to 200,000 per cm, and no gap is given where it ends well below the cells' lowest transitions. The index is at 633 nm, from ε∞ in a finite field, with that spectrum's dispersion.", "check_against_measurements": {"summary": "Against measurements on dense films and bulk glasses of oxides and oxynitrides, this method's mean error, and its root-mean-square error in a change, were: density 1% low and 5% (45 cases); Young's modulus 18% low and 21% (29 cases); index 1% high and 3% (34 cases); dielectric constant κ 3% low and 37% (76 cases); Tauc gap 13% low and 23% (31 cases, and 1 with no value). Over amorphous materials of all sorts, they were 1% high and 2% for 50 bond lengths, and 1% high and 13% for 53 coordination numbers. No formation energy or thermal conductivity was compared.", "properties": {"density": {"bar": "met", "least_change_taken_as_resolved": "12%"}, "Young's modulus": {"bar": "missed, with an error in a change of 21% (23% among films), against a bar of 11% and 64% for predicting no change", "least_change_taken_as_resolved": "26%"}, "refractive index": {"bar": "missed, with an error in a change of 4.1% among films, against a bar of 3.5% and 19% for predicting no change", "least_change_taken_as_resolved": "7%"}, "dielectric constant κ": {"bar": "missed, with an error in a change of 37% (45% among films), against a bar of 15% and 90% for predicting no change", "least_change_taken_as_resolved": "57%"}, "Tauc gap": {"bar": "missed, with an error in a change of 23%, against a bar of 9% and 39% for predicting no change", "least_change_taken_as_resolved": "26%"}, "mean bond length": {"bar": "missed, with an error in a change of 2.7% among films, against a bar of 2% and 22% for predicting no change", "least_change_taken_as_resolved": "4%"}, "mean coordination number": {"bar": "missed, with an error in a change of 13% (15% among films), against a bar of 10% and 69% for predicting no change", "least_change_taken_as_resolved": "17%"}}}, "known_limit": "In the comparison with measurements, five of nine films with much La or Zr had a calculated κ of 1.6 to 1.8 times the measured one, though two of LaLuO₃ had a third too little. So a rise in κ that comes from adding either may not be real.", "atoms_in_the_cell": {"Hf": 18, "La": 22, "N": 20, "O": 39}, "density_g_per_cm3": 7.506, "youngs_modulus_gpa": 96.441, "mean_coordination": 5.75, "mean_bond_length_angstrom": 2.324, "formation_energy_ev_per_atom": -3.0, "static_dielectric_constant": 21.348, "refractive_index": 2.271, "tauc_gap_ev": 3.606, "bulk_modulus_gpa": 99.916, "shear_modulus_gpa": 36.009, "electronic_dielectric_constant": 4.889, "hse06_gap_between_levels_at_gamma_ev": 3.643, "failures": [], "structure_from_the_learned_potential": {"cubic_cell_side_angstrom": 11.673, "positions_angstrom": {"Hf": [[2.557, 5.395, 2.567], [4.271, 8.53, 10.005], [0.306, 1.406, 11.088], [6.842, 1.373, 8.196], [3.138, 5.936, 11.256], [5.43, 3.655, 2.653], [11.559, 4.385, 0.137], [6.632, 6.683, 8.586], [9.431, 1.359, 6.54], [7.348, 8.824, 1.923], [6.221, 5.62, 11.571], [1.906, 2.157, 2.537], [6.823, 10.521, 10.283], [3.134, 8.665, 6.64], [9.838, 7.441, 6.877], [1.113, 10.919, 1.985], [5.197, 6.879, 2.941], [1.282, 7.72, 4.422]], "La": [[8.878, 5.87, 2.612], [3.746, 5.449, 5.721], [7.253, 4.325, 5.891], [7.684, 2.621, 0.072], [0.087, 4.411, 5.437], [9.061, 7.552, 10.685], [0.543, 7.901, 0.723], [6.652, 9.94, 6.635], [10.056, 9.937, 4.496], [1.081, 6.934, 8.748], [4.449, 1.161, 11.632], [7.047, 0.664, 3.223], [9.557, 4.426, 8.735], [3.849, 9.956, 3.692], [4.433, 1.529, 5.629], [10.244, 2.483, 2.874], [10.374, 10.809, 8.806], [4.584, 3.985, 8.999], [1.381, 2.84, 8.343], [0.965, 0.53, 5.332], [9.575, 10.882, 0.832], [3.126, 11.521, 8.81]], "N": [[1.273, 9.01, 2.754], [2.448, 0.271, 3.325], [4.447, 5.741, 1.395], [0.344, 2.623, 1.177], [8.296, 2.835, 7.522], [3.345, 3.563, 3.069], [2.982, 9.082, 8.574], [2.518, 7.774, 10.997], [8.24, 11.673, 7.665], [11.5, 3.223, 10.135], [0.628, 2.478, 4.05], [4.935, 6.452, 10.131], [8.276, 6.243, 7.338], [1.52, 5.499, 0.847], [5.844, 1.953, 1.586], [6.344, 8.748, 9.013], [6.656, 0.934, 10.19], [7.677, 5.558, 10.05], [2.047, 7.025, 6.391], [3.32, 7.03, 3.737]], "O": [[5.647, 5.287, 4.151], [8.82, 9.907, 10.304], [5.557, 2.808, 7.179], [2.044, 0.639, 0.59], [11.038, 6.287, 10.753], [2.014, 9.691, 5.392], [5.482, 11.325, 4.692], [4.871, 8.659, 5.723], [7.089, 10.376, 0.587], [10.989, 7.768, 5.131], [9.799, 4.357, 1.115], [8.935, 1.232, 4.651], [5.32, 0.111, 7.515], [7.041, 4.598, 1.632], [0.854, 5.854, 3.686], [0.879, 0.529, 9.296], [11.104, 5.721, 7.451], [10.193, 0.642, 10.818], [5.462, 5.61, 7.331], [8.25, 10.21, 3.108], [10.637, 8.333, 8.499], [2.414, 5.043, 9.541], [7.261, 7.342, 3.325], [2.28, 3.932, 6.489], [11.161, 2.452, 6.863], [10.731, 11.318, 6.382], [9.422, 4.454, 4.354], [11.102, 11.499, 2.848], [0.143, 10.195, 0.309], [3.388, 2.062, 9.673], [7.145, 7.307, 0.551], [2.546, 0.986, 6.901], [4.704, 10.441, 10.638], [9.471, 8.275, 1.327], [5.34, 8.845, 2.293], [5.526, 3.695, 11.045], [6.158, 2.685, 4.293], [8.694, 1.274, 1.602], [8.779, 9.018, 6.184]]}}, "structure_relaxed_by_dft": {"cubic_cell_side_angstrom": 11.664, "positions_angstrom": {"Hf": [[2.565, 5.385, 2.552], [4.269, 8.526, 10.016], [0.292, 1.381, 11.052], [6.808, 1.376, 8.182], [3.154, 5.901, 11.23], [5.412, 3.664, 2.635], [11.566, 4.371, 0.126], [6.649, 6.675, 8.598], [9.426, 1.381, 6.543], [7.344, 8.825, 1.952], [6.24, 5.599, 11.572], [1.907, 2.16, 2.52], [6.814, 10.514, 10.266], [3.121, 8.657, 6.65], [9.842, 7.409, 6.869], [1.106, 10.917, 1.98], [5.204, 6.883, 2.937], [1.292, 7.712, 4.426]], "La": [[8.877, 5.894, 2.619], [3.775, 5.455, 5.728], [7.251, 4.308, 5.868], [7.708, 2.615, 0.064], [0.116, 4.458, 5.422], [9.07, 7.55, 10.715], [0.571, 7.867, 0.767], [6.641, 9.929, 6.606], [10.052, 9.873, 4.483], [1.065, 6.953, 8.773], [4.453, 1.205, 11.593], [7.032, 0.681, 3.24], [9.561, 4.43, 8.746], [3.831, 9.936, 3.698], [4.376, 1.565, 5.602], [10.228, 2.515, 2.873], [10.342, 10.764, 8.771], [4.579, 4.0, 8.972], [1.376, 2.837, 8.306], [0.932, 0.53, 5.302], [9.559, 10.875, 0.845], [3.115, 11.51, 8.786]], "N": [[1.261, 9.036, 2.781], [2.444, 0.28, 3.317], [4.455, 5.697, 1.41], [0.339, 2.61, 1.159], [8.283, 2.834, 7.548], [3.338, 3.553, 3.069], [2.966, 9.061, 8.589], [2.535, 7.747, 11.003], [8.21, 11.663, 7.654], [11.48, 3.208, 10.112], [0.632, 2.504, 4.028], [4.957, 6.429, 10.126], [8.291, 6.214, 7.354], [1.545, 5.472, 0.828], [5.822, 1.946, 1.584], [6.343, 8.738, 9.002], [6.65, 0.94, 10.178], [7.714, 5.556, 10.077], [2.038, 7.005, 6.394], [3.319, 7.048, 3.717]], "O": [[5.653, 5.291, 4.145], [8.803, 9.876, 10.294], [5.546, 2.824, 7.14], [2.029, 0.643, 0.567], [11.044, 6.288, 10.753], [1.994, 9.678, 5.404], [5.443, 11.329, 4.691], [4.85, 8.631, 5.722], [7.103, 10.348, 0.581], [10.965, 7.698, 5.105], [9.815, 4.386, 1.114], [8.883, 1.356, 4.672], [5.293, 0.097, 7.527], [7.058, 4.563, 1.629], [0.857, 5.881, 3.636], [0.839, 0.506, 9.259], [11.115, 5.708, 7.449], [10.157, 0.636, 10.806], [5.484, 5.628, 7.323], [8.239, 10.222, 3.135], [10.624, 8.321, 8.501], [2.409, 5.045, 9.502], [7.269, 7.366, 3.373], [2.356, 3.87, 6.439], [11.154, 2.468, 6.822], [10.684, 11.313, 6.357], [9.451, 4.48, 4.361], [11.091, 11.492, 2.861], [0.136, 10.163, 0.329], [3.356, 2.077, 9.635], [7.151, 7.271, 0.614], [2.515, 0.95, 6.879], [4.706, 10.429, 10.636], [9.475, 8.269, 1.388], [5.341, 8.854, 2.305], [5.523, 3.684, 11.017], [6.117, 2.696, 4.279], [8.681, 1.292, 1.615], [8.793, 9.002, 6.199]]}}, "run_times": ["melt and quench on the learned potential PET-MAD-S 1.6 (with VASP's single points, to correct its pressure), 6 runs (99 to 102 atoms): 5,441 to 11,297 s each on 4 vCPUs (AMD EPYC).", "r²SCAN+rVV10 relaxation in VASP, 6 runs (99 to 102 atoms): 1,081 to 3,230 s each on 16 vCPUs (AMD EPYC).", "r²SCAN response to a field in VASP, 4 runs (99 to 102 atoms): 2,163 to 5,743 s each on 16 vCPUs (AMD EPYC).", "r²SCAN+rVV10 force constants in VASP, 4 runs (99 to 102 atoms): 1,312 to 2,074 s each on 16 vCPUs (AMD EPYC, Intel Xeon).", "r²SCAN+rVV10 elastic constants in VASP, 6 runs (99 to 102 atoms): 1,622 to 4,719 s each on 16 vCPUs (AMD EPYC).", "HSE06 levels in VASP, 4 runs (99 to 102 atoms): 442 to 684 s each on 16 vCPUs (AMD EPYC).", "r²SCAN optical spectrum in VASP, 4 runs (99 to 102 atoms): 892 to 1,222 s each on 16 vCPUs (AMD EPYC)."]}